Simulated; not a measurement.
{"formula": "KEr(SO4)2", "space_group": "P2_1/c", "property": "surface energy and band edges", "of": {"face": "(0 1 1)", "termination": "O (out of KO2), with K at 1.28 Å, S at 1.44 Å, half a plane of O at 1.86 Å, O at 2.15 Å, O at 2.83 Å, ErO at 3.02 Å, O at 3.24 Å, KO (out of KO2) at 3.66 Å and SO at 3.81 Å beneath it as cut"}, "method": {"name": "r²SCAN on a slab", "program": "our DFT code"}, "notes": ["The cut isn't flat, but goes round some atoms.", "The cut breaks 20.9 K–O (2.75 to 3.35 Å) and 4.6 Er–O (2.28 to 2.31 Å) bonds per nm², for the two new faces together.", "The slab is bare and stoichiometric. A learned potential (PET-OMat) chose its cut and starting positions, from which r²SCAN relaxed it, with its middle held.", "The remaining notes are on the crystal's structure and ground state.", "Er is calculated as trivalent, with its 4f electrons held in the core, so their moment and levels are left out. Its PAW file is pslibrary's, regenerated with an added f projector that was set by agreement with VASP.", "The gap in r²SCAN is usually too narrow, but the 4f levels that are left out, above all Pr's and Tb's, can really lie inside a wide gap, and make the real one narrower still."], "caution": "Some of these results are doubtful; see the notes after them.", "values": {"surface_energy_J_per_m2": null, "ionisation_energy_eV": null, "electron_affinity_eV": null}, "structure": {"cell": {"a": 5.424, "b": 13.317, "c": 10.005, "beta": 119.7}, "sites": [["K", "4e", 0.08, 0.087, 0.3345], ["Er", "4e", 0.4115, 0.65, 0.6941], ["S", "4e", 0.1418, 0.6619, 0.8942], ["S", "4e", 0.3279, 0.1158, 0.0765], ["O", "4e", 0.0255, 0.0973, 0.9669], ["O", "4e", 0.0835, 0.7326, 0.7691], ["O", "4e", 0.1147, 0.1014, 0.6426], ["O", "4e", 0.2425, 0.7099, 0.0442], ["O", "4e", 0.3664, 0.5931, 0.9018], ["O", "4e", 0.3556, 0.2137, 0.1517], ["O", "4e", 0.4381, 0.0353, 0.1933], ["O", "4e", 0.4894, 0.1175, 0.9934]], "relaxed_in": "r²SCAN", "starting_structure": "a calculated one from the Materials Project", "slab": {"atoms": 144, "thickness_A": 21.8, "surface_cell": {"a": 5.42, "b": 15.91, "gamma": 88.3}}}, "ground_state": {"method": "r²SCAN", "program": "our DFT code", "energy_above_hull_meV_per_atom": 0, "magnetic_order_without_4f_moments": "none"}, "notes_on_the_results": {"notes": ["More than 3.5 Å below the face, neighbouring atoms move 1.2 Å against each other as the slab relaxes, so it may no longer be a piece of this crystal. So its figures are unreliable, and none is given as a value.", "The remaining notes are on the crystal's structure and ground state.", "Learned potentials relaxed some other structures of this formula and put them higher, and DFT didn't calculate them, so one may still be lower."], "on_the_method": {"known_error": "None applies, since it gives no value."}}, "run_times": {"this_property": ["The learned potential PET-OMat, first guess at the structure, which DFT may not use (48 atoms): 14 s on 4 vCPUs (Intel Xeon).", "The learned potential PET-OMat, screening and relaxations of candidate slabs, 4 runs: from 5.3 min (at most 128 atoms, 1 face) to 22 min (at most 200 atoms, 8 faces) on 16 vCPUs (AMD EPYC), summing to 43 min.", "Our DFT code, r²SCAN relaxation in a fixed cell, 6 runs (cell with vacuum): from 27 s (48 atoms, 6 k-points, 5 steps) to 3.4 min (144 atoms, 6 k-points, 10 steps) on 16 vCPUs (Intel Xeon), summing to 9.3 min.", "Our DFT code, r²SCAN single point, 11 runs: from 9 s (48 atoms, 6 k-points, cell with vacuum) to 1.7 min (144 atoms, 8 k-points, cell with vacuum) on 16 vCPUs, summing to 8.7 min.", "Our DFT code, r²SCAN single point with band energies, 3 runs (cell with vacuum): from 97 s (96 atoms, 12 k-points, bands at 29 k-points) to 5.6 min (144 atoms, 8 k-points, bands at 22 k-points) on 16 vCPUs (Intel Xeon), summing to 9.5 min.", "Our DFT code, r²SCAN single point with band energies, 2 runs (48 atoms, 12 k-points, bands at 1 k-point): 36 to 38 s each on 4 vCPUs (Intel Xeon).", "Our DFT code, HSE06 single point with band energies (48 atoms, 12 k-points, bands at 2 k-points): 3.4 min on 32 vCPUs (Intel Xeon).", "Our DFT code, HSE06 single point (48 atoms, 6 k-points, cell with vacuum): 17 min on 16 vCPUs (Intel Xeon).", "Our DFT code, HSE06 single point (96 atoms, 3 k-points, cell with vacuum): 99 min on 32 vCPUs (Intel Xeon).", "Together these used 78 vCPU-hours.", "These runs were for 3 cuts of its faces together."]}}